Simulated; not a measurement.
{"formula": "Fe2IrCl8", "space_group": "Cm", "property": "Bader charges", "method": {"name": "r²SCAN+U+rVV10 (U = 2.5 eV on Fe), with Bader's analysis of the density", "program": "our DFT code", "known_error": "In our tests on over 100 crystals, our DFT code's and VASP's mean charges of an element differed by 0.01 e in the median, and by about 0.3 e at most, in perchlorates, where our DFT code's match a calculation with all the electrons."}, "notes": ["Sites are numbered by element in the order of the structure's list, and are given only where an element's atoms differ by 0.05 e or more.", "A Bader charge is not an oxidation state: in a salt it's usually smaller, and in an alloy it also counts how the atoms share the space.", "Our own script averages the atoms' charges, and gives any maximum of the density on a bond between two like atoms of a non-metal or metalloid to those atoms.", "The values leave out spin–orbit coupling.", "The remaining notes are on the crystal's structure and ground state.", "In our tests on five chlorides and bromides, the gap in r²SCAN with a U was up to 1.5 eV too narrow.", "r²SCAN+U+rVV10 can choose the wrong magnetic order, or give one to a crystal that really has none.", "With a U, an order of the d orbitals can distort a crystal far more than it really does."], "structure": {"cell": {"a": 13.122, "b": 6.914, "c": 5.989, "beta": 90.46}, "sites": [["Fe", "2a", 0, 0, 0], ["Fe", "2a", 0.3192, 0, 0.8604], ["Ir", "2a", 0.1478, 0, 0.4288], ["Cl", "2a", 0.3048, 0, 0.2458], ["Cl", "2a", 0.4803, 0, 0.7603], ["Cl", "2a", 0.8411, 0, 0.0868], ["Cl", "2a", 0.9921, 0, 0.6209], ["Cl", "4b", 0.083, 0.2416, 0.1847], ["Cl", "4b", 0.2155, 0.2324, 0.6705]], "relaxed_in": "r²SCAN+U+rVV10 (U = 2.5 eV on Fe)", "starting_structure": "a calculated one from the Alexandria database"}, "values": {"mean_charges_e": {"Fe": 1.44, "Ir": 1.05, "Cl": -0.49}, "charges_of_unlike_sites_e": {"Fe1": 1.58, "Fe2": 1.3, "Cl1": -0.5, "Cl2": -0.65, "Cl3": -0.51, "Cl4": -0.45, "Cl5": -0.44, "Cl6": -0.47}, "mean_basin_volumes_Å3": {"Fe": 12.1, "Ir": 14.7, "Cl": 28.9}}, "ground_state": {"method": "r²SCAN+U+rVV10", "program": "our DFT code", "energy_above_hull_meV_per_atom": 108, "magnetic_order": "antiferromagnetic"}, "notes_on_the_results": {"notes": ["The remaining notes are on the crystal's structure and ground state.", "The crystal's relaxation began in space group C2/m with 11 atoms in the primitive cell, and didn't keep that symmetry."]}, "run_times": {"this_property": ["Our DFT code, r²SCAN+U+rVV10 single point with Bader charges (22 atoms, 80 k-points, spin-polarised): 98 s on 16 vCPUs (Intel Xeon)."]}}